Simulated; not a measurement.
{"formula": "BaS3", "space_group": "P2_12_12", "property": "phonon spectrum", "method": {"name": "harmonic phonons by finite displacements in r²SCAN+rVV10", "program": "The DFT code for the forces and phonopy 4.13 for the interpolation, with our own scripts for the force constants and sums", "known_error": "In our tests of r²SCAN on insulators without moments, the highest optical frequency at Γ, without any longitudinal shift, was typically 1.3% from the measured one (91 crystals) and the entropy at 298 K 1.2% (62), with nine in ten within about 6 and 4%, but one soft polar mode was 30% too low."}, "notes": ["The force constants are from frozen waves at 8 distinct wavevectors, on a superlattice that is at least 10 Å across.", "The LO–TO splitting is from Born charges and ε∞ found by perturbation theory with r²SCAN.", "The optical frequencies at Γ are without the shift of the longitudinal modes.", "The sums over the modes are given whether or not the crystal survives to each temperature, and leave out anharmonicity and thermal expansion.", "An instability between the calculated wavevectors could be missed, as could a weak one to a uniform strain.", "The Debye temperature is that of a Debye spectrum with the same mean frequency, and can lie far from the usual one, which rests on the sound waves.", "The dispersion's lines are in the reciprocal axes of the conventional cell, and run from Γ up to the wave that doubles the primitive cell. A point with * is interpolated, which is least sure for the lowest branches, and can make a real mode imaginary. At ζ = 0 the longitudinal modes have their shift for that direction.", "Wavevectors q are in the reciprocal axes of the conventional cell.", "The remaining notes are on the crystal's structure and ground state.", "A real form can lie above another if it is made at high pressure or temperature. DFT can also misrank two forms, as r²SCAN puts rutile above anatase, and hcp Co above bcc.", "The gap in r²SCAN+rVV10 is typically 20 to 30% too narrow, by our tests."], "values": {"has_imaginary_modes": false, "highest_frequency_cm-1": 463, "optical_frequencies_at_gamma_cm-1": [39, 46, 55, 60, 64, 65, 72, 73, 80, 83, 89, 91, 92, 100, 102, 102, 103, 104, 128, 135, 139, 141, 147, 160, 163, 169, 170, 182, 186, 187, 188, 193, 195, 250, 251, 254, 260, 445, 446, 453, 453, 456, 458, 459, 461], "highest_longitudinal_frequency_at_gamma_cm-1": 463, "frequencies_at_zone_boundary_cm-1": {"q = (0, 1/2, 0)": [30, 30, 36, 36, 58, 58, 61, 61, 70, 70, 80, 80, 81, 81, 93, 93, 100, 100, 117, 117, 123, 123, 127, 127, 139, 139, 163, 163, 168, 168, 187, 187, 188, 188, 196, 196, 251, 251, 258, 258, 451, 451, 452, 452, 457, 457, 458, 458], "q = (0, 0, 1/2)": [35, 48, 48, 49, 50, 62, 72, 72, 75, 78, 79, 88, 88, 95, 99, 102, 103, 104, 106, 115, 125, 134, 136, 139, 142, 146, 148, 150, 156, 156, 157, 161, 164, 169, 170, 182, 256, 257, 266, 274, 446, 447, 454, 458, 458, 459, 460, 461], "q = (1/2, 0, 0)": [40, 40, 42, 42, 52, 52, 69, 69, 76, 76, 80, 80, 82, 82, 84, 84, 94, 94, 104, 104, 111, 111, 143, 143, 152, 152, 158, 158, 174, 174, 188, 188, 191, 191, 203, 203, 250, 250, 256, 256, 445, 445, 453, 453, 457, 457, 460, 460], "q = (1/2, 1/2, 0)": [45, 45, 49, 49, 52, 52, 57, 57, 77, 77, 86, 86, 87, 87, 87, 87, 101, 101, 105, 105, 122, 122, 124, 124, 154, 154, 156, 156, 178, 178, 182, 182, 191, 191, 193, 193, 253, 253, 254, 254, 451, 451, 452, 452, 457, 457, 457, 457], "q = (0, 1/2, 1/2)": [46, 46, 55, 55, 62, 62, 63, 63, 75, 75, 80, 80, 96, 96, 99, 99, 105, 105, 112, 112, 133, 133, 139, 139, 141, 141, 150, 150, 155, 155, 164, 164, 165, 165, 170, 170, 257, 257, 270, 270, 452, 452, 452, 452, 458, 458, 460, 460], "q = (1/2, 0, 1/2)": [50, 50, 64, 64, 67, 67, 69, 69, 76, 76, 83, 83, 88, 88, 92, 92, 99, 99, 111, 111, 130, 130, 143, 143, 150, 150, 152, 152, 154, 154, 157, 157, 163, 163, 175, 175, 261, 261, 266, 266, 446, 446, 456, 456, 459, 459, 460, 460], "q = (1/2, 1/2, 1/2)": [50, 50, 56, 56, 62, 62, 66, 66, 78, 78, 83, 83, 94, 94, 96, 96, 103, 103, 112, 112, 137, 137, 137, 137, 149, 149, 153, 153, 155, 155, 155, 155, 167, 167, 167, 167, 262, 262, 264, 264, 452, 452, 452, 452, 459, 459, 459, 459]}, "dispersion_cm-1": {"(ζ, 0, 0)": {"ζ = 0": [0, 0, 0, 39, 46, 55, 60, 64, 65, 73, 73, 80, 83, 91, 92, 93, 100, 102, 103, 104, 111, 135, 135, 141, 143, 147, 160, 163, 169, 182, 186, 187, 188, 193, 195, 209, 250, 251, 254, 260, 445, 446, 453, 453, 456, 458, 459, 461], "ζ = 1/4*": [21, 23, 41, 42, 54, 56, 58, 58, 65, 76, 77, 79, 83, 87, 92, 92, 98, 98, 104, 105, 109, 123, 141, 143, 144, 149, 161, 161, 169, 180, 187, 187, 188, 194, 197, 207, 250, 251, 255, 259, 445, 446, 453, 453, 456, 458, 459, 461], "ζ = 1/2": [40, 40, 42, 42, 52, 52, 69, 69, 76, 76, 80, 80, 82, 82, 84, 84, 94, 94, 104, 104, 111, 111, 143, 143, 152, 152, 158, 158, 174, 174, 188, 188, 191, 191, 203, 203, 250, 250, 256, 256, 445, 445, 453, 453, 457, 457, 460, 460]}, "(0, ζ, 0)": {"ζ = 0": [0, 0, 0, 39, 48, 55, 60, 64, 65, 72, 73, 83, 89, 89, 91, 100, 100, 102, 102, 103, 111, 129, 135, 139, 141, 150, 160, 163, 169, 169, 182, 186, 188, 193, 195, 196, 250, 254, 256, 260, 445, 446, 453, 453, 457, 458, 459, 461], "ζ = 1/4*": [17, 19, 36, 38, 49, 52, 60, 63, 63, 75, 77, 82, 84, 89, 95, 96, 98, 100, 107, 108, 115, 130, 131, 136, 138, 146, 161, 163, 168, 169, 184, 186, 188, 192, 195, 196, 250, 253, 257, 259, 447, 448, 453, 453, 457, 458, 458, 460], "ζ = 1/2": [30, 30, 36, 36, 58, 58, 61, 61, 70, 70, 80, 80, 81, 81, 93, 93, 100, 100, 117, 117, 123, 123, 127, 127, 139, 139, 163, 163, 168, 168, 187, 187, 188, 188, 196, 196, 251, 251, 258, 258, 451, 451, 452, 452, 457, 457, 458, 458]}, "(0, 0, ζ)": {"ζ = 0": [0, 0, 0, 39, 46, 55, 61, 64, 65, 72, 73, 80, 89, 89, 91, 92, 100, 102, 103, 104, 114, 129, 135, 139, 146, 147, 160, 165, 169, 169, 182, 186, 187, 188, 194, 203, 250, 251, 254, 266, 445, 446, 453, 453, 456, 458, 459, 463], "ζ = 1/4*": [28, 31, 44, 53, 57, 65, 67, 68, 71, 79, 81, 84, 87, 88, 93, 95, 100, 103, 110, 112, 121, 121, 130, 137, 139, 147, 154, 160, 160, 162, 169, 172, 178, 180, 182, 192, 254, 256, 260, 270, 445, 447, 454, 455, 455, 458, 460, 462], "ζ = 1/2": [35, 48, 48, 49, 50, 62, 72, 72, 75, 78, 79, 88, 88, 95, 99, 102, 103, 104, 106, 115, 125, 134, 136, 139, 142, 146, 148, 150, 156, 156, 157, 161, 164, 169, 170, 182, 256, 257, 266, 274, 446, 447, 454, 458, 458, 459, 460, 461]}}, "density_of_states": {"bin_width_cm-1": 25, "percent_of_modes": [0, 5, 13, 16, 10, 10, 13, 8, 0, 0, 8, 0, 0, 0, 0, 0, 0, 3, 13]}, "mean_frequency_cm-1": 182, "mean_frequency_by_element_cm-1": {"Ba": 79, "S": 216}, "debye_temperature_of_the_mean_frequency_K": 349, "widest_gap_cm-1": 171, "branch_groups": [{"branches": 36, "range_cm-1": [0, 209], "kinetic_energy_percent": {"S": 67, "Ba": 33}}, {"branches": 4, "range_cm-1": [250, 274], "kinetic_energy_percent": {"S": 99}}, {"branches": 8, "range_cm-1": [445, 463], "kinetic_energy_percent": {"S": 100}}], "zero_point_energy_meV_per_atom": 33.8, "vibrational_free_energy_meV_per_atom": {"50 K": 33, "100 K": 28, "200 K": 6, "298 K": -26, "600 K": -166, "1000 K": -410}, "vibrational_entropy_J_per_K_mol_atoms": {"50 K": 5.2, "100 K": 13.9, "200 K": 26.8, "298 K": 35.6, "600 K": 52.2, "1000 K": 64.7}, "isochoric_heat_capacity_J_per_K_mol_atoms": {"50 K": 9.1, "100 K": 15.8, "200 K": 21.0, "298 K": 22.8, "600 K": 24.4, "1000 K": 24.7}, "isochoric_specific_heat_at_298_K_J_per_g_K": 0.391, "mean_on_site_force_constant_N_per_m": {"Ba": 60, "S": 124}, "rms_displacement_along_one_axis_at_298_K_Å": {"Ba": 0.118, "S": 0.128}, "rms_displacement_along_one_axis_at_0_K_Å": {"Ba": 0.043, "S": 0.06}, "rms_displacement_by_axis_at_298_K_Å": {"Ba": {"a": 0.101, "b": 0.126, "c": 0.125}, "S": {"a": 0.148, "b": 0.117, "c": 0.116}}}, "structure": {"cell": {"a": 8.424, "b": 9.987, "c": 5.043}, "sites": [["Ba", "2a", 0, 0, 0.0142], ["Ba", "2b", 0, 0.5, 0.9727], ["S", "4c", 0.1861, 0.2092, 0.5925], ["S", "4c", 0.2447, 0.0076, 0.5308], ["S", "4c", 0.2499, 0.2491, 0.9857]], "relaxed_in": "r²SCAN+rVV10", "starting_structure": "a calculated one from the Materials Project"}, "ground_state": {"method": "r²SCAN+rVV10", "program": "dft", "energy_above_hull_meV_per_atom": 59, "magnetic_order": "none"}, "notes_on_the_results": {"notes": ["The zone's boundary is listed only where a wave doubles the cell. The softest mode there has 73% of its kinetic energy on Ba and 27% on S, and moves the atoms mostly along c. Ba moves furthest.", "The remaining notes are on the crystal's structure and ground state.", "The crystal lies 59 meV per atom above another structure of this formula, one from the Materials Project in space group P-42_1m."]}, "run_times": {"this_property": ["r²SCAN+rVV10 single point (16 atoms, 64 k-points): 41 s on 4 vCPUs (AMD EPYC).", "r²SCAN+rVV10 single point, 111 runs: from 9 s (16 atoms, 64 k-points) to 48 s (32 atoms, 32 k-points) on 16 vCPUs, summing to 41 min.", "r²SCAN DFPT permittivity and Born charges with their ground state (16 atoms, 48 k-points, further k-points of its own for the field's response): 50 s on 16 vCPUs (AMD EPYC).", "phonopy, phonon spectrum and thermal properties from given force constants (16 atoms): 3 s on 4 vCPUs (AMD EPYC).", "phonopy, phonon density of states from given force constants (16 atoms): 2 s on 4 vCPUs (AMD EPYC).", "phonopy, phonon dispersion from given force constants (16 atoms): 2 s on 4 vCPUs (AMD EPYC).", "Together these used 11 vCPU-hours."]}}